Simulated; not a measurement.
{"material": "amorphous P₁₁Te₈₉", "family": "selector and phase-change alloys", "design": {"base": "Te", "second": "P", "second_percent": 11, "third": null, "third_percent": 0, "fourth": null, "fourth_percent": 0}, "nominal_atomic_percent": {"P": 11.0, "Te": 89.0}, "method": "One cell of this glass, which learned potentials quenched from the melt and DFT then relaxed. One cell's values scatter about the glass's. The melts were cooled under a load, which was chosen to bring six trial glasses near their measured densities. So fast a quench leaves more disorder than a real glass has, and the composition may really crystallise or unmix. VASP then calculated the cells in r²SCAN+rVV10 at one k-point, without spin. A cell counts as relaxed if no force is over 0.15 eV/Å. A learned potential proposes how the ions follow a strain or a field, and directions in which it slides are pinned. That can leave one cell's modulus a fifth too high. The moduli are Voigt's averages, an upper bound. Neighbours are counted within 0.4 Å of the sum of their covalent radii but not across four-membered rings, and their means are over the atoms. The mean bond length averages each kind of bond's median. The formation energy is from the elements' crystals and molecules, whose runs had their own cutoff and k-meshes, with no correction. The electrons' responses are plain r²SCAN's. The spectrum is of independent electrons on a finer mesh, with the empty bands raised by HSE06's shift. Tauc's line is fitted where α is 100,000 to 400,000 per cm. The index is at 1550 nm, from that spectrum alone. The index leaves out the defects' absorption, below the Tauc gap or under 0.25 eV in r²SCAN. A nearly gapless cell's index can be a fifth from the others'.", "check_against_measurements": {"summary": "Against measurements on chalcogenide films and glasses, this method's mean error, and its root-mean-square error in a change, were: density 3% low and 4% (32 cases, and 1 with no value); Young's modulus 14% low and 20% (32 cases); index 7% high and 11% (18 cases); dielectric constant κ 4% high and 24% (8 cases, and 2 with no value); Tauc gap 22% low and 29% (27 cases). Over amorphous materials of all sorts, they were 1% high and 2% for 50 bond lengths, and 1% high and 13% for 53 coordination numbers. Between like materials the Tauc gap did no better than predicting no change. There were too few cases to judge dielectric constant κ. No formation energy or thermal conductivity was compared.", "properties": {"density": {"bar": "met", "least_change_taken_as_resolved": "10%"}, "Young's modulus": {"bar": "missed, with an error in a change of 20%, against a bar of 13% and 44% for predicting no change", "least_change_taken_as_resolved": "22%"}, "refractive index": {"bar": "missed, with an error in a change of 11%, against a bar of 3.5% and 22% for predicting no change", "least_change_taken_as_resolved": "13%"}, "mean bond length": {"bar": "missed, with an error in a change of 2.7% among films, against a bar of 2% and 22% for predicting no change", "least_change_taken_as_resolved": "4%"}, "mean coordination number": {"bar": "missed, with an error in a change of 13% (15% among films), against a bar of 10% and 69% for predicting no change", "least_change_taken_as_resolved": "17%"}}, "failed": {"Tauc gap, between like materials": "an error in a change of 29%, against a bar of 9% and 24% for predicting no change"}}, "atoms_in_the_cell": {"P": 12, "Te": 91}, "density_g_per_cm3": 5.512, "youngs_modulus_gpa": 19.139, "mean_coordination": 2.252, "mean_bond_length_angstrom": 2.75, "formation_energy_ev_per_atom": 0.152, "bulk_modulus_gpa": 15.813, "shear_modulus_gpa": 7.371, "failures": [], "structure_from_the_learned_potential": {"cubic_cell_side_angstrom": 15.147, "positions_angstrom": {"P": [[4.524, 0.122, 11.48], [4.273, 1.615, 13.159], [2.061, 1.636, 13.176], [15.026, 4.585, 3.91], [9.591, 3.051, 8.166], [2.391, 14.886, 10.943], [1.58, 3.252, 11.736], [14.797, 13.94, 1.905], [10.007, 5.011, 9.184], [10.25, 1.899, 10.002], [13.987, 13.404, 15.053], [10.31, 3.891, 11.092]], "Te": [[11.567, 3.892, 1.542], [11.994, 8.203, 8.167], [1.87, 3.13, 0.034], [11.036, 7.963, 2.111], [13.542, 9.823, 1.627], [11.899, 15.127, 12.505], [12.492, 5.361, 8.756], [4.18, 15.135, 15.117], [0.601, 11.688, 2.65], [12.767, 0.633, 7.829], [6.572, 4.58, 5.543], [5.179, 2.398, 8.138], [6.698, 7.848, 2.803], [2.733, 5.239, 7.108], [3.66, 2.897, 4.245], [5.932, 14.685, 5.07], [4.234, 4.933, 11.349], [10.509, 6.11, 13.597], [1.666, 1.201, 3.318], [4.383, 8.962, 12.557], [0.868, 12.795, 13.734], [12.726, 6.062, 0.08], [13.823, 0.721, 14.341], [9.895, 12.997, 10.759], [7.633, 8.457, 12.408], [7.844, 4.563, 1.388], [6.189, 11.267, 0.693], [13.97, 14.083, 9.859], [7.922, 11.116, 13.125], [13.613, 9.512, 13.684], [3.62, 0.592, 6.622], [4.613, 3.669, 0.405], [13.908, 12.445, 5.535], [14.123, 6.491, 11.573], [5.992, 10.411, 5.07], [1.153, 6.493, 13.376], [1.522, 8.297, 4.036], [8.606, 14.491, 8.678], [2.858, 13.5, 8.855], [4.731, 6.419, 13.782], [14.391, 8.008, 5.751], [5.281, 7.096, 5.109], [8.553, 13.288, 4.022], [4.603, 8.384, 1.147], [13.236, 2.641, 9.82], [5.815, 10.591, 9.559], [9.59, 12.011, 6.304], [0.345, 7.73, 1.659], [14.03, 2.822, 2.365], [15.039, 0.901, 5.718], [12.149, 12.115, 9.381], [1.709, 1.799, 9.667], [2.592, 11.01, 6.42], [14.359, 3.561, 12.603], [9.445, 10.324, 2.354], [4.187, 7.41, 8.193], [10.089, 1.073, 2.206], [3.107, 11.128, 10.372], [15.147, 3.583, 6.272], [2.232, 13.386, 5.004], [2.581, 11.944, 0.706], [7.734, 13.654, 0.813], [0.016, 10.669, 7.419], [4.65, 13.258, 13.069], [7.968, 4.095, 12.055], [10.191, 7.452, 6.106], [8.792, 4.984, 3.969], [13.023, 6.036, 4.229], [10.089, 0.587, 5.013], [14.051, 9.221, 10.797], [7.739, 14.758, 13.3], [9.857, 1.282, 13.985], [10.936, 10.732, 13.458], [4.728, 12.001, 3.052], [11.265, 11.98, 0.866], [7.435, 1.815, 1.674], [8.965, 10.133, 9.022], [1.785, 8.326, 9.531], [1.749, 9.155, 13.575], [3.477, 5.101, 2.508], [6.601, 5.606, 10.058], [7.775, 8.287, 7.273], [6.035, 12.255, 7.286], [10.033, 8.293, 10.875], [7.761, 1.363, 10.485], [0.723, 5.684, 9.153], [11.769, 10.672, 5.311], [11.297, 2.947, 6.306], [7.379, 1.496, 6.568], [9.128, 8.026, 0.065], [12.627, 14.061, 3.09]]}}, "structure_relaxed_by_dft": {"cubic_cell_side_angstrom": 15.34, "positions_angstrom": {"P": [[4.672, 0.178, 11.469], [4.274, 1.466, 13.284], [2.131, 1.85, 12.987], [15.336, 4.585, 4.116], [9.798, 3.005, 8.269], [2.522, 15.226, 10.937], [1.816, 3.601, 11.68], [15.023, 14.232, 1.913], [10.324, 4.877, 9.4], [10.428, 1.721, 10.027], [13.916, 13.585, 0.102], [10.777, 3.63, 11.201]], "Te": [[11.872, 3.87, 1.692], [12.21, 8.104, 8.002], [2.061, 2.663, 0.006], [11.222, 8.018, 2.167], [13.541, 10.114, 1.965], [11.901, 0.244, 12.771], [12.759, 5.327, 8.776], [3.389, 14.986, 14.863], [0.427, 12.027, 2.913], [13.085, 0.615, 7.996], [6.757, 4.663, 5.681], [5.474, 2.608, 8.231], [6.672, 7.859, 2.91], [2.72, 5.487, 7.307], [3.776, 2.984, 4.471], [6.112, 14.859, 5.253], [4.691, 4.739, 11.326], [10.938, 6.2, 13.812], [1.851, 1.243, 3.421], [4.561, 8.69, 12.401], [0.264, 12.256, 14.116], [12.989, 6.125, 0.28], [14.113, 0.53, 14.368], [9.972, 12.921, 10.681], [7.827, 8.526, 12.533], [7.981, 4.684, 1.444], [6.162, 11.296, 0.628], [14.132, 14.289, 10.077], [7.957, 11.268, 13.279], [13.813, 10.047, 14.05], [3.812, 0.702, 6.784], [4.775, 3.442, 0.379], [13.789, 12.859, 5.474], [14.341, 6.776, 11.826], [5.575, 10.557, 5.0], [1.191, 6.539, 13.619], [1.586, 8.665, 4.075], [8.675, 14.513, 8.762], [3.054, 13.847, 8.874], [4.959, 6.218, 13.724], [14.668, 8.218, 5.773], [4.981, 6.864, 4.968], [8.546, 13.338, 3.904], [4.733, 8.468, 1.07], [13.646, 2.701, 10.085], [5.629, 10.72, 9.625], [9.533, 12.087, 6.249], [0.338, 8.291, 1.651], [14.314, 2.827, 2.623], [15.294, 0.878, 6.122], [12.362, 12.302, 9.426], [1.992, 2.022, 9.673], [2.487, 11.399, 6.433], [14.732, 3.731, 12.604], [9.186, 10.146, 2.449], [3.748, 8.036, 7.874], [10.211, 1.106, 2.229], [2.965, 11.341, 10.414], [0.11, 3.622, 6.52], [2.326, 13.934, 4.942], [2.532, 11.865, 1.017], [7.052, 14.097, 1.02], [15.293, 10.953, 7.419], [4.885, 13.453, 12.927], [8.427, 3.885, 12.305], [10.382, 7.515, 6.022], [8.928, 5.205, 4.023], [13.392, 6.131, 4.276], [10.177, 0.544, 5.056], [14.094, 9.582, 11.266], [7.695, 14.902, 13.751], [9.909, 1.396, 14.385], [10.807, 11.079, 13.889], [4.697, 12.341, 2.927], [10.844, 12.063, 1.143], [7.555, 1.971, 1.86], [9.014, 10.129, 8.958], [1.588, 8.708, 9.531], [2.213, 9.065, 13.878], [3.682, 4.942, 2.477], [7.229, 5.398, 10.281], [8.01, 8.022, 7.425], [5.9, 12.32, 7.277], [10.168, 8.635, 11.029], [8.055, 1.191, 10.73], [0.692, 5.97, 9.307], [11.807, 10.879, 5.339], [11.429, 2.859, 6.324], [7.628, 1.596, 6.684], [9.333, 8.022, 0.087], [12.912, 14.597, 3.251]]}}, "run_times": ["melt and quench on a learned NEP in LAMMPS, and an anneal on PET-MAD-S 1.6, 6 runs (97 to 104 atoms): 1,280 to 1,867 s each on 4 vCPUs (AMD EPYC).", "r²SCAN+rVV10 relaxation in VASP, 6 runs (97 to 104 atoms): 1,602 to 4,271 s each on 16 vCPUs (AMD EPYC).", "a step, with no result, 4 runs: 134 to 9,501 s each on 16 vCPUs (AMD EPYC).", "r²SCAN+rVV10 elastic constants in VASP, 4 runs (97 to 104 atoms): 1,611 to 3,363 s each on 16 vCPUs (AMD EPYC).", "HSE06 levels in VASP, 4 runs (97 to 104 atoms): 189 to 295 s each on 16 vCPUs (AMD EPYC, Intel Xeon).", "r²SCAN optical spectrum in VASP, 4 runs (97 to 104 atoms): 510 to 934 s each on 16 vCPUs (AMD EPYC, Intel Xeon).", "r²SCAN+rVV10 elastic constants in VASP, with no result, 2 runs: 206 to 314 s each on 16 vCPUs (AMD EPYC, Intel Xeon)."]}